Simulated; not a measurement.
{"formula": "Ga4SiO8", "space_group": "C2/m", "property": "quasiparticle band gap", "method": {"name": "G₀W₀ from r²SCAN, without phonons or spin–orbit coupling, but for the values that name the coupling", "program": "dft", "known_error": "In our tests on 25 oxides such as SnO₂, CaO and LaAlO₃, G₀W₀ from r²SCAN missed 12 measured band gaps by 0.4 eV on average, either way, and lay 0.3 above 13 edges of absorption."}, "notes": ["For the gap with spin–orbit coupling, each band edge is moved as the coupling moves it in r²SCAN.", "Excitons absorb light below this gap: by some tens of meV in a covalent semiconductor, by up to several tenths of an eV in an oxide, and by 1 to 4 eV where molecular ions or separate groups, such as NO₂⁻ or VO₄³⁻, hold them.", "The DFT code gives the quasiparticle levels, and our own scripts extrapolate them in plane waves and k-points and interpolate them onto a denser mesh of k-points.", "Coordinates of k are in the reciprocal axes of the conventional cell."], "caution": "Some of these results are doubtful; see the notes after them.", "structure": {"cell": {"a": 12.291, "b": 2.942, "c": 9.311, "beta": 126.2}, "sites": [["Ga", "4i", 0.2435, 0, 0.6434], ["Ga", "4i", 0.461, 0, 0.2774], ["Si", "2a", 0, 0, 0], ["O", "4i", 0.1156, 0, 0.7031], ["O", "4i", 0.1523, 0, 0.2066], ["O", "4i", 0.3544, 0, 0.5367], ["O", "4i", 0.4447, 0, 0.0681]], "relaxed_in": "r²SCAN", "starting_structure": "a calculated one from the Alexandria database"}, "values": {"band_gap_eV": 5.54, "gap_type": "indirect, but nearly direct", "valence_top_at": "zone-boundary point k = (1, 0, −0.5)", "conduction_bottom_at": "Γ", "least_direct_gap_eV": 5.55, "least_direct_gap_at": "Γ", "numerical_error_eV": 0.07, "quasiparticle_weight_at_valence_top": 0.79, "quasiparticle_weight_at_conduction_bottom": 0.85, "gap_between_the_same_states_in_r²SCAN_eV": 3.42, "gap_between_the_same_states_with_bare_exchange_eV": 13.4, "band_gap_with_spin_orbit_eV": 5.54, "least_direct_gap_with_spin_orbit_eV": 5.55}, "ground_state": {"method": "r²SCAN", "program": "dft", "energy_above_hull_meV_per_atom": 65, "band_gap_eV": 3.41, "magnetic_order": "none"}, "notes_on_the_results": {"notes": ["Those differ slightly, which adds to the error of any difference between the runs, and can by itself fail a check.", "Other k-points, in another valley or along a flat band, lie so near an edge in energy that whether the gap is direct is too close to tell. Taken at face value, the valence band is about as high at a point near k = (0.4, 0, −0.15) as at the zone-boundary point k = (1, 0, −0.5).", "On 54 k-points, with the screening and the empty bands cut off at 100 eV, G₀W₀'s gap is an unconverged 5.13 eV. Extrapolating the mesh, from 24 and 54 points, changes that by −0.01 eV. Extrapolating the basis, by runs with harder PAW files and cutoffs of up to 260 eV on a coarser mesh, and by a remainder that is fitted to higher cutoffs in small cells, changes it by +0.42 eV. The numerical error is about ±0.07 eV, mostly from the basis.", "Spin–orbit coupling changes r²SCAN's gap by under 0.02 eV."]}, "run_times": {"this_property": ["G₀W₀@r²SCAN quasiparticle energies with their ground state, 2 runs (13 atoms, 361 bands, 100 eV screening cutoff): 7 s (3 k-points) and 15 s (24 k-points) on 4 vCPUs (AMD EPYC).", "G₀W₀@r²SCAN quasiparticle energies with their ground state (13 atoms, 54 k-points, 361 bands, 100 eV screening cutoff): 14 s on 16 vCPUs (AMD EPYC).", "G₀W₀@r²SCAN quasiparticle energies with their ground state, 3 runs (13 atoms, 3 k-points): from 41 s (400 bands, 105 eV screening cutoff) to 6.5 min (1,361 bands, 260 eV screening cutoff) on 4 vCPUs (AMD EPYC), summing to 8.5 min.", "r²SCAN single point with band energies, 2 runs (13 atoms, 81 k-points): 6 s (bands at 2 k-points) and 8 s (bands at 22 k-points) on 4 vCPUs (AMD EPYC).", "r²SCAN+SOC single point with band energies (13 atoms, 81 k-points, with a search for the band edges over many further k-points): 11 s on 16 vCPUs (AMD EPYC).", "Together these used 43 vCPU-minutes."]}}